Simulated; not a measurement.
{"material": "amorphous SiO₂/largely crystalline HfO₂ with an oxide layer of 75% Ti and 25% Ce", "family": "dipole layers between amorphous silica and largely crystalline hafnia", "design": {"dopant": "Ti", "codopant": "Ce", "share": 25}, "added_cations_1e14_per_cm2": {"Ce": 1.81, "Ti": 5.44}, "method": "Learned potentials made this structure. NEP89 quenched the two films, and PET-MAD relaxed them, and then, with every mass set to 25 u, melted the middle of the stack at 5000 K, held it at 3200 K for 4.5 ps, cooled it to 1400 K in 9 ps and then to 100 K, and relaxed it. r²SCAN at 500 eV (PAW, Γ point, dipole correction) then relaxed it for up to 12 steps, towards 0.12 eV/Å. Atoms tagged 0 stayed where the potentials put them, and those tagged 2 moved as one body. The undoped stacks' and crystalline oxides' values were calculated beforehand in the DFT code, with the same PAW files. A threshold shift is the vacuum step of a blank, which is the same stack with a layer of HfO₂, less this stack's.", "check_against_measurements": "This method missed its check: for six elements, differences between mean shifts were 0.32 V off, where 0.25 was allowed and predicting no change gives 0.44. That supports a large change's direction, and not its size. The other quantities are unchecked. No measured shift was compared for Ce. Measured with Ti alone, in other stacks: about +0.25 V for 1 nm of its oxide (Maeng et al., Applied Physics Letters 96, 082905, 2010).", "limits": "There is no silicon channel, gate metal or fixed charge, and the layer was put at the interface by hand. The potentials have no explicit long-range electrostatics. PET-MAD's energies favour large dipoles more than r²SCAN's do, so it probably exaggerates differences between layers. The slab's free faces can set its gap. The melt's height is fixed by an assumed volume for each oxide, which the added thickness mostly repeats.", "note": "This is one small glass. Its step scatters from glass to glass by 0.6 to 1.2 V, depending on the layer, so only the mean of many is a prediction. A state's shares are as the DFT code divides it among the atoms, and another division would give other shares.", "zero_of_the_shifts": "The blank only adds HfO₂ to HfO₂, which should shift nothing, yet its vacuum step lies 0.26 ± 0.05 V from that of the stack with no layer, for an unknown cause. So the zero of these shifts is unsure by about that much, and those from the blank were mostly more negative than the measured ones.", "threshold_shift_of_all_cells_V": {"mean": -0.278, "standard_error": 0.061, "cells": 122, "mean_from_the_stack_with_no_layer": -0.015}, "r2SCAN": {"vacuum_step_hafnia_less_silica_eV": -0.783, "slab_gap_eV": 1.032, "highest_filled_state_shares": {"O": 0.93, "Si": 0.0, "Hf": 0.06, "Ti": 0.0, "Ce": 0.0}, "lowest_empty_state_shares": {"O": 0.03, "Si": 0.0, "Hf": 0.0, "Ti": 0.0, "Ce": 0.96}, "threshold_shift_V": -0.512, "largest_force_left_eV_per_angstrom": 0.063, "dopants": {"Ce": {"effective_coordination_number": 5.14, "oxygen_bond_angstrom": 2.252, "share_of_its_oxygens_on_Si": 0.36, "share_of_its_oxygens_on_Hf": 0.36}, "Ti": {"effective_coordination_number": 4.64, "oxygen_bond_angstrom": 1.884, "share_of_its_oxygens_on_Si": 0.3, "share_of_its_oxygens_on_Hf": 0.52}}, "Si_O_Si_bridges": 42, "oxygens_on_one_Si": 12, "O_O_bonds": 0}, "structure_from_the_learned_potentials": {"cell_angstrom": [10.5, 10.5, 29.0], "elements": "O O Si O O O O Si O O O Si O O O Si O Si Si O O O O O O O Si O Si Si O O O Si O O Si O Si O Si O O O O Si O O Si O Si O O O O Si O O Si O O Si Si O O Si Si O Si Si O O O O Hf O O O O O O O O O Hf Hf O Hf Hf O O Hf O Hf O O O Hf O Hf Hf O O O O O O Hf Hf O O O Hf Hf O O Hf O Hf O O Hf O O O Hf O O O O Hf Hf O Hf O O O Hf O O O O Hf Hf O O Ti O Ti Ti O O O Ce O Ti O O O Ce O O O Ti O O O Ti", "tags": "100010011000011001001011001001101010111110011001111100111000010011110011221211122212221211122112112121212221221112121211222212211112221121112121111111111111111111111111", "positions_angstrom": [[6.517, 9.262, 9.872], [10.329, 9.98, 5.468], [3.38, 1.358, 6.171], [6.757, 5.049, 8.365], [0.92, 9.383, 9.857], [6.169, 8.656, 5.668], [4.841, 9.188, 7.85], [3.902, 7.333, 10.791], [6.63, 3.573, 13.61], [3.032, 5.545, 5.243], [8.821, 7.913, 5.544], [7.364, 7.682, 6.211], [7.902, 3.769, 6.396], [7.876, 7.175, 10.403], [3.085, 2.292, 10.471], [0.332, 0.782, 6.286], [10.494, 8.426, 7.576], [4.083, 2.121, 9.197], [10.331, 9.633, 8.665], [9.469, 2.91, 8.392], [9.0, 4.842, 10.124], [4.723, 3.605, 8.992], [4.706, 6.229, 9.871], [5.035, 0.825, 9.572], [10.488, 4.592, 6.688], [1.016, 7.548, 5.277], [10.064, 3.72, 9.669], [3.54, 8.05, 5.905], [9.413, 3.357, 6.831], [3.575, 7.227, 13.871], [1.051, 7.415, 18.136], [0.295, 0.471, 7.89], [9.464, 0.821, 12.584], [10.304, 8.426, 5.946], [4.332, 7.344, 12.378], [1.853, 0.997, 5.851], [0.954, 8.122, 10.892], [4.264, 6.018, 14.645], [3.575, 1.983, 12.003], [7.765, 2.455, 11.496], [8.565, 0.023, 13.698], [9.912, 2.078, 5.964], [6.963, 6.157, 5.908], [6.147, 4.43, 11.035], [0.906, 4.5, 9.158], [3.625, 4.202, 6.009], [1.872, 6.428, 7.408], [10.378, 7.075, 10.294], [7.731, 8.379, 9.319], [4.136, 8.901, 10.357], [5.61, 4.858, 9.565], [2.308, 7.211, 10.76], [3.558, 1.579, 7.778], [3.666, 2.724, 5.319], [5.237, 2.081, 11.992], [5.088, 9.73, 9.336], [3.349, 0.421, 12.335], [4.324, 0.111, 5.704], [2.386, 6.914, 5.925], [5.187, 4.408, 6.376], [7.48, 7.823, 7.811], [9.138, 6.255, 10.892], [4.714, 9.126, 6.249], [2.556, 3.998, 7.232], [8.733, 4.846, 15.301], [9.266, 2.358, 12.12], [6.443, 3.197, 12.068], [9.616, 9.61, 14.539], [6.7, 4.818, 6.754], [1.29, 4.928, 7.644], [10.324, 2.744, 10.937], [8.868, 9.532, 9.285], [6.442, 5.71, 23.693], [1.192, 8.464, 21.932], [2.915, 3.307, 18.403], [1.184, 5.737, 21.741], [9.922, 7.211, 19.994], [1.982, 7.07, 13.875], [9.973, 1.866, 19.841], [4.696, 8.466, 21.921], [4.694, 0.491, 21.736], [6.442, 0.46, 23.688], [6.41, 7.095, 19.579], [2.939, 5.712, 23.687], [9.944, 9.584, 22.23], [8.19, 1.747, 23.325], [4.7, 4.615, 18.289], [8.191, 6.996, 23.323], [1.198, 0.756, 19.643], [2.909, 1.841, 19.872], [1.18, 4.562, 18.14], [4.692, 1.749, 23.319], [4.69, 3.215, 21.93], [4.755, 0.648, 19.643], [6.377, 3.741, 16.44], [9.942, 8.149, 23.757], [4.144, 6.974, 17.612], [8.163, 0.698, 19.598], [6.44, 8.152, 23.744], [4.705, 6.135, 19.638], [4.692, 7.001, 23.314], [4.69, 2.052, 18.146], [6.44, 2.901, 23.754], [6.58, 4.601, 20.051], [1.188, 3.212, 21.929], [9.939, 5.707, 23.693], [8.198, 8.461, 21.932], [8.16, 6.162, 19.642], [9.937, 4.331, 22.222], [9.938, 2.899, 23.75], [4.701, 0.583, 14.707], [9.962, 6.909, 15.039], [9.968, 3.326, 18.359], [2.938, 4.332, 22.222], [9.911, 9.814, 20.14], [2.945, 8.151, 23.744], [2.8, 8.448, 18.315], [9.945, 0.459, 23.702], [7.805, 3.055, 15.16], [9.676, 2.578, 16.351], [2.939, 2.9, 23.75], [2.945, 9.584, 22.219], [8.197, 0.485, 21.744], [4.693, 5.736, 21.737], [9.926, 4.616, 20.073], [1.19, 1.748, 23.322], [2.946, 0.46, 23.686], [6.382, 1.866, 20.029], [2.935, 7.139, 19.899], [8.54, 5.055, 17.921], [6.323, 3.24, 18.531], [6.442, 4.333, 22.224], [8.188, 3.208, 21.93], [1.189, 6.998, 23.321], [1.532, 9.332, 15.389], [6.437, 9.932, 19.961], [8.189, 5.736, 21.741], [1.148, 5.937, 19.635], [3.369, 3.856, 16.242], [3.051, 9.774, 19.954], [1.187, 0.489, 21.741], [0.559, 8.605, 12.382], [6.448, 9.584, 22.219], [4.976, 5.454, 16.374], [8.069, 1.085, 14.836], [2.879, 4.569, 20.065], [8.462, 6.362, 16.476], [2.061, 1.42, 15.38], [0.562, 8.257, 14.226], [3.275, 10.306, 15.526], [7.284, 9.789, 13.056], [3.042, 3.0, 13.128], [6.738, 6.479, 16.212], [10.404, 0.584, 16.292], [9.355, 3.322, 13.426], [2.404, 3.176, 14.85], [1.085, 9.851, 18.135], [1.044, 4.347, 14.567], [1.187, 2.052, 17.992], [5.166, 9.996, 12.957], [8.702, 7.626, 17.829], [8.083, 2.321, 18.278], [3.959, 8.714, 14.471], [10.063, 8.607, 18.655], [3.742, 9.944, 17.224], [9.046, 10.257, 17.856], [9.39, 5.959, 12.459], [10.013, 5.16, 14.036]]}, "structure_after_r2SCAN": {"cell_angstrom": [10.5, 10.5, 29.0], "elements": "O O Si O O O O Si O O O Si O O O Si O Si Si O O O O O O O Si O Si Si O O O Si O O Si O Si O Si O O O O Si O O Si O Si O O O O Si O O Si O O Si Si O O Si Si O Si Si O O O O Hf O O O O O O O O O Hf Hf O Hf Hf O O Hf O Hf O O O Hf O Hf Hf O O O O O O Hf Hf O O O Hf Hf O O Hf O Hf O O Hf O O O Hf O O O O Hf Hf O Hf O O O Hf O O O O Hf Hf O O Ti O Ti Ti O O O Ce O Ti O O O Ce O O O Ti O O O Ti", "tags": "100010011000011001001011001001101010111110011001111100111000010011110011221211122212221211122112112121212221221112121211222212211112221121112121111111111111111111111111", "positions_angstrom": [[6.509, 9.238, 9.892], [10.329, 9.98, 5.468], [3.38, 1.358, 6.171], [6.757, 5.049, 8.365], [0.953, 9.373, 9.817], [6.169, 8.656, 5.668], [4.841, 9.188, 7.85], [3.924, 7.333, 10.701], [6.736, 3.516, 13.528], [3.032, 5.545, 5.243], [8.821, 7.913, 5.544], [7.364, 7.682, 6.211], [7.902, 3.769, 6.396], [7.893, 7.174, 10.394], [3.105, 2.225, 10.441], [0.332, 0.782, 6.286], [10.494, 8.426, 7.576], [4.113, 2.111, 9.179], [10.331, 9.633, 8.665], [9.469, 2.91, 8.392], [9.009, 4.827, 10.102], [4.723, 3.605, 8.992], [4.736, 6.229, 9.804], [5.101, 0.831, 9.524], [10.488, 4.592, 6.688], [1.016, 7.548, 5.277], [10.084, 3.714, 9.651], [3.54, 8.05, 5.905], [9.413, 3.357, 6.831], [3.719, 7.198, 13.754], [1.235, 7.371, 17.911], [0.295, 0.471, 7.89], [9.551, 0.753, 12.487], [10.304, 8.426, 5.946], [4.431, 7.347, 12.253], [1.853, 0.997, 5.851], [0.99, 8.082, 10.803], [4.42, 5.963, 14.462], [3.646, 1.933, 11.955], [7.825, 2.392, 11.405], [8.679, -0.053, 13.62], [9.912, 2.078, 5.964], [6.963, 6.157, 5.908], [6.184, 4.41, 11.006], [0.921, 4.503, 9.155], [3.625, 4.202, 6.009], [1.872, 6.428, 7.408], [10.396, 7.063, 10.188], [7.736, 8.378, 9.317], [4.111, 8.912, 10.296], [5.623, 4.848, 9.552], [2.337, 7.168, 10.679], [3.558, 1.579, 7.778], [3.666, 2.724, 5.319], [5.304, 2.038, 11.907], [5.102, 9.737, 9.318], [3.42, 0.379, 12.32], [4.324, 0.111, 5.704], [2.386, 6.914, 5.925], [5.187, 4.408, 6.376], [7.48, 7.823, 7.811], [9.17, 6.254, 10.833], [4.714, 9.126, 6.249], [2.556, 3.998, 7.232], [8.816, 4.84, 15.126], [9.325, 2.291, 12.035], [6.514, 3.15, 11.996], [9.736, 9.544, 14.459], [6.7, 4.818, 6.754], [1.29, 4.928, 7.644], [10.387, 2.71, 10.876], [8.868, 9.537, 9.289], [6.634, 5.658, 23.465], [1.384, 8.412, 21.705], [3.098, 3.268, 18.212], [1.375, 5.685, 21.513], [10.115, 7.166, 19.773], [2.128, 7.05, 13.766], [10.146, 1.819, 19.622], [4.888, 8.414, 21.693], [4.886, 0.439, 21.508], [6.634, 0.408, 23.461], [6.594, 7.064, 19.383], [3.131, 5.66, 23.459], [10.136, 9.532, 22.002], [8.382, 1.695, 23.098], [4.88, 4.587, 18.098], [8.382, 6.944, 23.095], [1.386, 0.715, 19.43], [3.093, 1.802, 19.665], [1.359, 4.525, 17.929], [4.884, 1.697, 23.092], [4.882, 3.163, 21.702], [4.941, 0.6, 19.416], [6.528, 3.735, 16.274], [10.133, 8.097, 23.53], [4.324, 6.952, 17.407], [8.333, 0.664, 19.37], [6.631, 8.1, 23.517], [4.891, 6.106, 19.441], [4.883, 6.949, 23.086], [4.862, 2.02, 17.933], [6.631, 2.85, 23.526], [6.775, 4.569, 19.833], [1.379, 3.16, 21.702], [10.131, 5.655, 23.465], [8.39, 8.409, 21.704], [8.337, 6.129, 19.444], [10.129, 4.279, 21.995], [10.13, 2.848, 23.522], [4.913, 0.537, 14.557], [10.125, 6.859, 14.935], [10.146, 3.292, 18.169], [3.13, 4.28, 21.995], [10.1, 9.768, 19.914], [3.137, 8.099, 23.516], [2.975, 8.397, 18.106], [10.137, 0.407, 23.474], [7.961, 3.005, 15.045], [9.881, 2.568, 16.138], [3.131, 2.849, 23.522], [3.136, 9.532, 21.991], [8.389, 0.434, 21.517], [4.885, 5.684, 21.509], [10.106, 4.573, 19.85], [1.382, 1.696, 23.094], [3.138, 0.408, 23.459], [6.562, 1.826, 19.807], [3.109, 7.107, 19.689], [8.711, 5.04, 17.714], [6.492, 3.207, 18.331], [6.634, 4.281, 21.996], [8.38, 3.156, 21.702], [1.38, 6.946, 23.094], [1.689, 9.332, 15.221], [6.629, 9.893, 19.719], [8.381, 5.684, 21.513], [1.333, 5.898, 19.416], [3.524, 3.835, 16.078], [3.234, 9.736, 19.728], [1.379, 0.437, 21.513], [0.616, 8.547, 12.297], [6.64, 9.532, 21.991], [5.156, 5.43, 16.193], [8.177, 1.028, 14.724], [3.064, 4.536, 19.848], [8.6, 6.358, 16.302], [2.232, 1.391, 15.237], [0.698, 8.211, 14.121], [3.446, 10.291, 15.361], [7.415, 9.678, 12.981], [3.143, 3.008, 13.03], [6.879, 6.495, 16.019], [10.606, 0.56, 16.12], [9.448, 3.267, 13.323], [2.51, 3.169, 14.742], [1.261, 9.813, 17.915], [1.16, 4.347, 14.446], [1.359, 2.016, 17.793], [5.308, 9.949, 12.82], [8.852, 7.617, 17.645], [8.257, 2.29, 18.04], [4.129, 8.67, 14.363], [10.246, 8.563, 18.449], [3.913, 9.935, 17.041], [9.238, 10.241, 17.641], [9.456, 5.976, 12.39], [10.12, 5.128, 13.912]]}, "run_times": ["melt and quench of 2 cells with the learned potential PET-MAD, 64 runs (168 atoms): 2,931 to 5,860 s each on 4 vCPUs (AMD EPYC).", "r²SCAN relaxation, 128 runs (168 atoms): 215 to 11,271 s each on 16 vCPUs (AMD EPYC, Intel Xeon).", "HSE06 single point, 4 runs (168 atoms): 455 to 694 s each on 16 vCPUs (AMD EPYC)."]}